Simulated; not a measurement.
{"formula": "Sr2CaMg6", "space_group": "P6/mmm", "property": "relaxed structure and formation energy", "method": {"name": "r²SCAN", "program": "dft", "known_error": "On alloys and other crystals with few anions or none in our tests, it missed measured formation enthalpies by 0.05 eV per atom and volumes by 1.5% on average. Its competing phases and elements may have used any of our builds. Put on one zero, their energies agreed within 0.13 meV per atom in nine of ten, but about one magnetic run in fifty ended in another state."}, "notes": ["A learned potential took the relaxation's first steps, and DFT finished it. No distortion of lower symmetry was looked for, except any that an order of spins or orbitals brings, so the crystal may be unstable against one.", "The hull is built from a list of measured and predicted phases of these elements, in the same method. Most of those were relaxed by a learned potential and then loosely by DFT, which in a few left the potential's cell as it was.", "The states at the Fermi level are averaged over about 0.1 eV.", "The formation energy is relative to fcc Sr (ferromagnetic in r²SCAN, unlike the real metal; the moments lower that metal by about 8 meV per Sr atom), fcc Ca and hcp Mg.", "Our list of phases has no other structure of this formula, so none was compared."], "values": {"formation_energy_eV_per_atom": -0.006, "energy_above_hull_meV_per_atom": 111, "cohesive_energy_eV_per_atom": 1.78, "band_gap_eV": 0.0, "states_at_fermi_level_per_eV_per_atom": 0.81, "unenhanced_sommerfeld_coefficient_mJ_per_K2_per_mol_of_atoms": 1.91, "density_g_per_cm3": 2.12, "volume_Å3_per_atom": 31.46, "magnetic_order": "none", "dimensions_of_bonding": 3, "is_polar": false, "nearest_neighbours_Å": {"Mg–Mg": 3.08, "Ca–Mg": 3.6, "Sr–Mg": 3.66}, "neighbours": {"Sr": "12 Mg at 3.66 Å and 2 Sr at 3.72 Å", "Ca": "12 Mg at 3.60 Å and 2 Ca at 3.72 Å", "Mg": "5 Mg (2 at 3.08, 1 at 3.21 and 2 at 3.72 Å), 2 Ca at 3.60 Å and 4 Sr at 3.66 Å"}, "lowest_mixture_of_other_formulas": [{"formula": "SrMg2", "space_group": "P6_3/mmc", "share_of_atoms": 0.667, "formation_energy_eV_per_atom": -0.111, "structure_is_from": "the Materials Project"}, {"formula": "CaMg2", "space_group": "P6_3/mmc", "share_of_atoms": 0.333, "formation_energy_eV_per_atom": -0.131, "structure_is_from": "the Materials Project"}], "energy_above_that_mixture_meV_per_atom": 111}, "structure": {"cell": {"a": 9.381, "c": 3.716}, "sites": [["Sr", "2c", "1/3", "2/3", 0], ["Ca", "1a", 0, 0, 0], ["Mg", "6k", 0.3288, 0, 0.5]], "relaxed_in": "r²SCAN", "before_relaxation": {"source": "a calculated one from the Alexandria database", "space_group": "P6/mmm", "cell": {"a": 9.375, "c": 3.709}, "sites": [["Sr", "2c", "1/3", "2/3", 0], ["Ca", "1a", 0, 0, 0], ["Mg", "6k", 0.3295, 0, 0.5]]}}, "notes_on_the_results": {"notes": ["No lower state came from starting with parallel or opposed spins."]}, "run_times": {"relaxation_and_ground_state": ["The learned potential PET-MAD, first guess at the structure, which DFT may not use (9 atoms): 8 s on 4 vCPUs (AMD EPYC).", "r²SCAN single point, 6 runs (9 atoms): from 17 s (160 k-points, light settings) to 50 s (160 k-points, spin-polarised, light settings) on 4 vCPUs (Intel Xeon), summing to 3.5 min.", "r²SCAN single point, 3 runs (18 atoms, 80 k-points, spin-polarised, light settings): 11 to 21 s each on 16 vCPUs (Intel Xeon), summing to 47 s.", "r²SCAN relaxation (9 atoms, 160 k-points, 4 steps): 30 s on 4 vCPUs (Intel Xeon).", "r²SCAN single point with band energies (9 atoms, 275 k-points, bands at 100 k-points): 10 s on 16 vCPUs (Intel Xeon).", "Together these used 32 vCPU-minutes."]}}